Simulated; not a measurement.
{"step": "Ni(CO)* → Ni* + CO*", "covered_by": "Si*, 16 in the cell, or 15.3 a nm²", "face": "δ-Ni₂Si(100)", "about": "Part of a network of reactions for the thermal atomic layer deposition of Ni2Si on itself. The slab was cut from the crystal at rev-vdW-DF2's lattice (a = 5.016, b = 3.715, c = 7.040 Å), and is 6.9 Å thick, with its lowest 44% of atoms held and Ni outermost. In rev-vdW-DF2 it had the lowest surface energy, by only 1 to 3%, of 57 endings of 9 low-index faces that aren't polar, each in its smallest cell, at chemical potentials midway between those of the film's equilibria with its two neighbouring solids. In rev-vdW-DF2's tests of this slab with Cl, CO and an adatom, a finer k-mesh than the energies' moved an energy of adsorption by up to 0.007 eV (0.5%), a wider cell (where the site was the same) by 0.009 eV (0.7%), and more held layers by 0.07 eV (5.0%), where the percentages are of those energies' mean size. The film is taken to be this form of the crystal, though it may grow in another, or be amorphous.", "method": "Plane-wave PAW DFT in our DFT code. rev-vdW-DF2 made the structures and vibrations, from starts that learned potentials proposed, and r²SCAN+rVV10, optB88-vdW and RPBE are single points on those structures. optB88-vdW is close kin to rev-vdW-DF2, so their agreement shows little. RPBE has no dispersion, so it binds large fragments too weakly, to the slab and to each other. A star marks what is adsorbed. Energies are electronic, with no zero-point energy unless they say so. PET-MAD ran with D3 dispersion. The slab is Ni48Si24, with its lowest 32 atoms held, in a cell of 1.05 nm² by 25 Å, with a dipole correction. Its k-mesh is 2×2 shifted for structures and 3×3 for energies, which are extrapolated from a Gaussian smearing of 0.2 eV. Each energy had a search for lower electronic states. rev-vdW-DF2's also tested for a magnet, and the other methods have spin only where it found one. In a bond or a structure the slab's atoms are marked (s) and the layer's (l), and z is from the slab's highest atom under the layer alone. Atoms count as bonded within 1.22 times the sum of their covalent radii plus 0.1 Å, and hollows of different stacking aren't told apart. Wavenumbers are with the slab held still, so by the reduced mass the stretch of a bond to one of its atoms is too low, by up to about half where that atom is much the lighter. The layer is held still too, so the stretch of a heavy atom's bond to one of its light atoms can be several times too low. The layer serves as the surface. Its atoms stay near their places in the lowest arrangement found in which all touch the slab, and none of the slab's moves by over about 1.8 Å. Each energy is taken against that layer alone. Whatever the equation names is added to the whole layer. Whether such a layer would form, or last at a process's temperature, isn't tested here. Each reactant and product is at its lowest found, in a cell of its own with the whole layer.", "the_layer_alone_in_rev-vdW-DF2": {"copies_by_their_bonds": {"Si to 3 Ni and 2 Si": 5, "Si to 1 Ni": 4, "Si to 2 Ni": 3, "Si to 2 Ni and 1 Si": 2, "Si to 3 Ni and 3 Si": 1, "Si to 3 Ni": 1}, "contacts_of_bonding_length_between_copies": {"Si–Si": 23}}, "search": "The learned potential PET-MAD began 18 scans and 40 guesses with the bonds half made, and refined the lowest. Another search began from a low pose of Ni(CO)* that DFT had relaxed, and DFT also tried pulling that apart. DFT tried only the lowest few paths, and a lower one may exist. Moves between sites are taken to be faster than the step.", "known_errors": ["Against 15 barriers of small molecules on Ru, Rh, Ir and NiAl, derived from measurements (three are those of functionals that match molecular beams, one of them RPBE), the mean absolute error was 0.41 eV (46% of the mean size) in rev-vdW-DF2, 0.50 (55%) in r²SCAN+rVV10, 0.35 (39%) in optB88-vdW and 0.16 (18%) in RPBE. On average rev-vdW-DF2 put the 7 from the gas 0.56 eV (77%) too low, the 5 splittings on the surface 0.29 eV (31%) too low and the 3 recombinations 0.28 eV (22%) too high. In rev-vdW-DF2, 29 differences between them of over 0.2 eV (0.87 on average) were 58% off, and 86% had the right sign. So rev-vdW-DF2 missed our pass mark (0.2 eV and 25%, with differences under 50% off and 85% right in sign). RPBE met it. Trends between faces are barely tested. No measured case had a halogen, a precursor or a large ligand, or was on Mo or a silicide.", "In all 26 whole reactions that were checked against tabulated enthalpies (of metal halides, carbonyls and RuO₄), all four methods put the way from the gaseous precursor to the film too far uphill, by a mean 1.6 to 1.9 eV a molecule (47% to 57% of the mean size). Their spread doesn't show this error, and how it's shared among the steps is unknown.", "That check is of clean faces. Among spectators only two values were checked, water's binding among O on Ru and CO's barrier to burning among O on Rh (with 0.44 of a layer, against the measured 0.5), and the mean absolute error was 0.18 eV (20% of the mean size) in rev-vdW-DF2, 0.33 (37%) in r²SCAN+rVV10, 0.18 (21%) in optB88-vdW and 0.27 (30%) in RPBE. These are too few for a pass.", "A lower arrangement may exist. A fragment that is no step's reactant has seldom had such a start.", "Of 161 random states and tops on covered faces, a search twice as long from another seed found one lower by over 0.1 eV for 29 (18%), by 1.12 eV at most, and only a higher one for 25. It found one for 1 of the 2 that had none.", "In 14 random cases with no spin in the narrower cells, VASP's r²SCAN+rVV10 gave the saddles' heights over their two ends within 0.008 eV of this program's on average (1.0% of their mean size), and 0.04 eV at worst."], "outcome": "The top is a saddle that was converged on DFT's forces, with a negative curvature along its mode. DFT relaxations from its two sides gave the structures before and after it. Those could stop at 0.05 eV/Å, so either may be a shelf and no true minimum.", "top_above_the_reactants_eV": {"covered": {"rev-vdW-DF2": 0.88, "r²SCAN+rVV10": 0.96, "optB88-vdW": 1.02, "RPBE": 1.05, "range": "0.17 eV, 17% of their mean size (0.14 eV without RPBE)"}, "clean": {"rev-vdW-DF2": 0.47, "r²SCAN+rVV10": 0.45, "optB88-vdW": 0.52, "RPBE": 0.52}}, "top_above_the_products_eV": {"covered": {"rev-vdW-DF2": 0.25, "r²SCAN+rVV10": 0.2, "optB88-vdW": 0.29, "RPBE": -0.05, "range": "0.34 eV, 172% of their mean size (0.09 eV without RPBE)"}, "clean": {"rev-vdW-DF2": 0.44, "r²SCAN+rVV10": 0.39, "optB88-vdW": 0.49, "RPBE": 0.49}}, "reaction_energy_eV": {"covered": {"rev-vdW-DF2": 0.64, "r²SCAN+rVV10": 0.76, "optB88-vdW": 0.73, "RPBE": 1.1, "range": "0.46 eV, 57% of their mean size (0.12 eV without RPBE)", "signs": "agree"}, "clean": {"rev-vdW-DF2": 0.04, "r²SCAN+rVV10": 0.05, "optB88-vdW": 0.04, "RPBE": 0.02}}, "rise_of_the_top_from_the_clean_face_eV": {"rev-vdW-DF2": 0.43, "r²SCAN+rVV10": 0.5, "optB88-vdW": 0.52, "RPBE": 0.57, "range": "0.14 eV, 28% of their mean size (0.09 eV without RPBE)", "signs": "agree"}, "rates": {"about": "By transition-state theory, at kT/h over the highest in free energy of the top and the two sides, with no tunnelling, diffusion or count of equivalent paths. Where two fragments meet, a constant is per site, and is to be multiplied by both coverages. The adsorbate's atoms vibrate harmonically on a rigid slab, with imaginary modes and those under 50 cm⁻¹ raised to that, which understates the entropy of what is loosely bound. They leave out the layer's own vibrations and the entropy of its arrangements.", "°C": [200, 300, 400], "forward": {"rev-vdW-DF2_zero_point_change_to_the_top_eV": -0.03, "rev-vdW-DF2_prefactor_over_the_top_at_300_°C_per_s": "2.2e+12", "log10_rate_constant_per_s": {"rev-vdW-DF2": [3.2, 4.8, 6.0], "r²SCAN+rVV10": [2.4, 4.2, 5.4], "optB88-vdW": [1.8, 3.6, 5.0], "RPBE": [0.1, 2.2, 3.6], "range": [3.1, 2.6, 2.4], "range_without_RPBE": [1.4, 1.2, 1.0]}}, "backward": {"rev-vdW-DF2_zero_point_change_to_the_top_eV": -0.02, "rev-vdW-DF2_prefactor_over_the_top_at_300_°C_per_s": "4.4e+13", "log10_rate_constant_per_s": {"rev-vdW-DF2": [11.1, 11.6, 12.0], "r²SCAN+rVV10": [11.7, 12.1, 12.4], "optB88-vdW": [10.7, 11.3, 11.7], "RPBE": [13.0, 13.1, 13.1], "range": [2.3, 1.8, 1.4], "range_without_RPBE": [1.0, 0.8, 0.7]}}}, "in_rev-vdW-DF2": {"apart": {"Ni(CO)*": "Ni to 4 Si", "Ni*": "Ni to 3 Ni and 6 Si", "CO*": "C to 2 Si; O to 1 Si"}, "along_the_path": {"before": {"eV_against_the_top_on_the_structures_mesh": -0.1, "parting_Ni1–C2_Å": 1.96, "bonded": "Ni to 3 Ni and 4 Si; C to 1 Si"}, "top": {"eV_against_the_top_on_the_structures_mesh": 0.0, "parting_Ni1–C2_Å": 2.46, "bonded": "Ni to 3 Ni and 5 Si; C to 1 Si"}, "after": {"eV_against_the_top_on_the_structures_mesh": -0.05, "parting_Ni1–C2_Å": 3.07, "bonded": "Ni to 3 Ni and 6 Si; C to 1 Si"}}, "at_the_top": {"bonds_to_the_slab_Å": {"Ni1–Si(l)": [2.25, 2.27, 2.42, 2.69], "Ni1–Si(s)": [2.35], "Ni1–Ni(s)": [2.58, 2.61, 2.7], "C2–Si(l)": [1.86]}, "own_bonds_Å": {"C2–O3": 1.16}, "bader_charge_e": -0.93, "bader_charges_e": {"Ni1": -0.34, "C2": 0.47, "O3": -1.06}, "work_function_eV": {"the_layer_alone": 4.84, "with_it": 4.91}, "wavenumbers_cm-1": "77i 63 135 166 208 261 372 388 1894", "structure_Å": "Ni1 0.00 0.00 1.23; C2 -0.32 1.68 3.00; O3 0.31 1.77 3.97; Si(s) 0.02 -0.21 -1.10; Ni(s) -0.42 2.06 -0.31; Ni(s) 0.40 -2.40 0.06; Ni(s) -2.28 0.06 0.04; Si(l) 1.67 1.39 0.57; Si(l) -1.74 -2.05 1.06; Si(l) 1.82 -1.16 1.84; Si(l) -1.64 1.72 1.70"}}, "notes": ["Where a top lies below the reactants or the products, the barrier is only the rise to the higher of those."], "notes_on_the_results": {"doubts": ["CO* moves an atom of the slab or the layer by 0.9 Å, so it doesn't simply lie on the face as that was cut."]}, "run_times": ["a search for a fragment's layers with the learned potential PET-MAD (97 atoms): 3,870 s on 16 vCPUs (AMD EPYC).", "anneals by molecular dynamics, and relaxations with a learned potential, and not DFT (88 atoms): 92 s on one shared H100.", "relaxations with a learned potential, and not DFT (88 atoms): 1 s on one shared H100.", "rev-vdW-DF2 relaxation of a slab in our DFT code, 5 runs (88 atoms): 44 to 166 s each on 16 vCPUs (AMD EPYC, Intel Xeon).", "rev-vdW-DF2 single point on a slab in our DFT code, with a search for lower electronic states, 4 runs (88 to 91 atoms): 24 to 1,283 s each on 16 vCPUs (AMD EPYC, Intel Xeon).", "a search for a fragment's poses with the learned potential PET-MAD (91 atoms): 622 s on 16 vCPUs (AMD EPYC).", "a search for a step's saddles with the learned potential PET-MAD, 2 runs (91 atoms): 1,287 to 2,612 s each on 16 vCPUs (AMD EPYC, Intel Xeon).", "rev-vdW-DF2 search for a saddle and its ends in our DFT code, with the learned potential PET-MAD choosing the steps, 3 runs (91 atoms): 553 to 3,153 s each on 16 vCPUs (AMD EPYC, Intel Xeon).", "r²SCAN+rVV10 single point on a slab in our DFT code, with a search for lower electronic states, 2 runs (88 to 91 atoms): 180 to 384 s each on 16 vCPUs (AMD EPYC, Intel Xeon).", "optB88-vdW single point on a slab in our DFT code, with a search for lower electronic states, 2 runs (88 to 91 atoms): 46 to 65 s each on 16 vCPUs (AMD EPYC).", "RPBE single point on a slab in our DFT code, with a search for lower electronic states, 2 runs (88 to 91 atoms): 42 to 124 s each on 16 vCPUs (AMD EPYC, Intel Xeon).", "rev-vdW-DF2 force constants of an adsorbate by finite differences in our DFT code (91 atoms): 252 s on 16 vCPUs (AMD EPYC)."]}